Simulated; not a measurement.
{"formula": "LiInS2", "space_group": "Pna2_1", "property": "an insulator's gap by GW with its levels iterated, and r²SCAN's screening held", "method": {"name": "evGW₀, starting from the crystal as relaxed in r²SCAN", "program": "VASP 6.6.1; our DFT code", "as_run": ["evGW₀, by VASP on top of our DFT code's G₀W₀, on the structure that r²SCAN relaxed in our DFT code, without spin–orbit coupling or phonons. The levels in G are iterated, while the orbitals and the screening stay r²SCAN's."], "by_quantity": ["band gap, least direct gap: evGW₀"], "in_general": "The quasiparticle levels are put back into the Green's function until they reproduce themselves, while the orbitals and the screening stay r²SCAN's. That suits s and p semiconductors, and fails where r²SCAN's bands are poor. Spin–orbit coupling and phonons are left out. On nine simple solids it missed measured gaps, with phonons' effect removed, by 0.1 eV on average and 0.4 at worst. Our DFT code calculates the first step and VASP the further cycles. Our own scripts extrapolate the first step in plane waves and k-points, add the cycles' change, and interpolate onto denser bands."}, "notes": ["evGW₀, by VASP on top of our DFT code's G₀W₀, on the structure that r²SCAN relaxed in our DFT code, without spin–orbit coupling or phonons. The levels in G are iterated, while the orbitals and the screening stay r²SCAN's."], "structure": {"cell": {"a": 6.934, "b": 8.095, "c": 6.527}, "sites": [["Li", "4a", 0.0852, 0.1242, 0], ["In", "4a", 0.0812, 0.6256, 0.0019], ["S", "4a", 0.081, 0.6279, 0.3818], ["S", "4a", 0.083, 0.1231, 0.3751]], "relaxed_in": "r²SCAN", "starting_structure": "a measured one from the Crystallography Open Database"}, "values": {"band_gap_by_evGW₀_in_eV": 4.1, "least_direct_gap_by_evGW₀_in_eV": 4.1}, "notes_on_the_results": {"notes": ["Band gap by evGW₀: 4.10 eV, direct, at Γ.", "Between the two edge states r²SCAN gives a gap of 2.76 eV, one step of GW from it gives 3.90 and evGW₀ gives 4.10.", "One step keeps only the share Z of the correction, 0.77 at the top and 0.81 at the bottom, and iterating the levels restores part of the rest.", "Convergence: the first step is our DFT code's, extrapolated in its k-mesh and basis, with a remainder that is fitted to higher cutoffs in small cells. What the cycles add to it is VASP's, on 4 k-points with the screening cut off at 100 eV. The numerical error is about ±0.08 eV, its largest part from the first step's extrapolations.", "Spin–orbit coupling narrows r²SCAN's gap by 0.02 eV, which isn't included."], "on_the_method": {"caveats": ["The numerical error is about ±0.08 eV, its largest part from the first step's extrapolations."], "uncertainty_of_the_calculation": {"band gap": "0.08 eV"}}}, "run_times": {"this_calculation": ["Our DFT code, G₀W₀@r²SCAN quasiparticle energies with their ground state, 4 runs (16 atoms): from 15 s (2 k-points, 888 bands, 100 eV screening cutoff) to 2.1 min (8 k-points, 888 bands, 100 eV screening cutoff) on 4 vCPUs, summing to 4.5 min.", "Our DFT code, G₀W₀@r²SCAN quasiparticle energies with their ground state, 2 runs (16 atoms): 38 s (16 k-points, 888 bands, 100 eV screening cutoff) and 78 s (2 k-points, 3,560 bands, 260 eV screening cutoff) on 16 vCPUs (AMD EPYC).", "Our DFT code, r²SCAN single point with band energies (16 atoms, 36 k-points, bands at 2 k-points): 7 s on 4 vCPUs (AMD EPYC).", "Our DFT code, r²SCAN+SOC single point with band energies (16 atoms, 36 k-points, with a search for the band edges over many further k-points): 11 s on 16 vCPUs (AMD EPYC)."]}}